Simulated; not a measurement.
{"formula": "PuVF6", "space_group": "P-1", "property": "magnetic ground state among collinear orders", "method": {"name": "r²SCAN+U (U = 1 eV on V)", "program": "dft", "known_error": "On oxides and halides with a U in our tests, it told rightly whether a magnet has a net moment or is an antiferromagnet in 158 of 184, missed measured ordered moments by 0.3 μB on average, and gave an order to 10 of 11 that really have none."}, "notes": ["The moments are spins alone, and a site's is that within a sphere whose radius is about 0.4 of its atom's shortest bond.", "The values with spin–orbit coupling rest on a further run, with no atom moved and the spins started along c. All the others leave it out. A small change in an actinide's spin doesn't show that the coupling matters little.", "A partly filled 5f shell has several states in r²SCAN, and a calculation can end in one that is up to 0.1 eV per atom above the lowest, with another gap and another ranking of the magnetic orders. An order of the 5f electrons can distort a crystal far more here than it really does: in our tests it strained a cubic one by 3.5%.", "The moments on plutonium are the spins alone, without the orbital moment, which opposes the spin and is usually as large or larger. The real moments on plutonium, and their order, may be quite different, or they may vanish. With five 5f electrons plutonium's real moment is about 1 μB at most, and with six it is zero, so a larger spin here doesn't mean a larger real moment.", "r²SCAN puts the filled 5f levels of plutonium too high and the empty ones too low, so the real gap may be much wider than r²SCAN's, as it was by 1.5 to 2 eV in our tests of three dioxides.", "The ground state's two gaps alone don't show whether spin–orbit coupling has inverted the bands.", "With spin–orbit coupling a gap in r²SCAN+U is usually too narrow, unless the bands are inverted, so it needn't be nearer the real one than the gap without."], "caution": "Some of these results are doubtful; see the notes after them.", "structure": {"cell": {"a": 4.328, "b": 5.17, "c": 5.419, "alpha": 74.97, "beta": 70.42, "gamma": 82.96}, "sites": [["Pu", "1a", 0, 0, 0], ["V", "1h", 0.5, 0.5, 0.5], ["F", "2i", 0.1738, 0.2574, 0.5506], ["F", "2i", 0.2044, 0.6727, 0.768], ["F", "2i", 0.4535, 0.7827, 0.1743]], "relaxed_in": "r²SCAN+U (U = 1 eV on V)", "starting_structure": "a calculated one from the Alexandria database"}, "values": {"magnetic_order": "ferromagnetic", "kind_of_order_is_decided_in_this_method": false, "net_moment_μB_per_formula_unit": 7.0, "magnetisation_T": 0.74, "site_moments_μB": {"Pu": 4.39, "V": 1.54}, "with_spin_orbit": {"sizes_of_spin_moments_μB": {"Pu": 4.24, "V": 1.55}, "net_spin_moment_μB_per_formula_unit": 6.86}, "without_it_on_the_same_k_points": {"sizes_of_spin_moments_μB": {"Pu": 4.39, "V": 1.54}, "net_spin_moment_μB_per_formula_unit": 7.0}, "list_of_orders": [{"order": "parallel spins", "energy_meV_per_magnetic_atom": 0}, {"order": "spins opposed in none of the Pu–V pairs at 3.54 Å, all at 4.13 Å, none at 4.20 Å and all of the Pu–Pu pairs at 5.17 Å", "energy_meV_per_magnetic_atom": 1.8}, {"order": "spins opposed in half of the Pu–V pairs at 3.54 Å, half at 4.13 Å, half at 4.20 Å and none of the Pu–Pu pairs at 5.17 Å", "energy_meV_per_magnetic_atom": 2.4}, {"order": "Pu opposed to V (spins opposed in all of the Pu–V pairs at 3.54 Å, all at 4.13 Å, all at 4.20 Å and none of the Pu–Pu pairs at 5.17 Å)", "energy_meV_per_magnetic_atom": 4.7}]}, "ground_state": {"method": "r²SCAN+U", "program": "dft", "energy_above_hull_meV_per_atom": 68}, "notes_on_the_results": {"notes": ["By their coarse meshes of k-points, the list's energies can be several meV off.", "The crystal's relaxation moved far from the starting structure.", "The crystal's relaxation began in space group Fm-3m with 8 atoms in the primitive cell, and didn't keep that symmetry.", "The magnetic order is undecided, since an opposed order that is relaxed from the starting structure is too close to parallel spins to rank. The values are for the lowest order of this shape. The pairs that F bridges at over 140° are Pu–F–V at 4.13 Å (158°).", "This is the lowest state found from 31 collinear starts. The list's distances and energies, per Pu or V atom, are from rougher runs with fewer k-points, on one structure close to the final one. One opposed order ends in a cell of another shape, which differs from this one by a strain of up to 41%, and lies 0.8 meV per Pu or V atom above this state. That isn't a coupling of the spins. In the rougher runs, an opposed order at +2.5 meV per Pu or V atom has a gap in r²SCAN+U that is 0.12 eV wider than parallel spins'. The list leaves out further states, from +2.5 up.", "The states in the list of orders may have different fillings of the f orbitals, and much of their differences in energy may not be a coupling of the spins.", "From the starting structure, an opposed order ends in a cell of another shape, which differs from this one by a strain of up to 41%, and lies within 8 meV per Pu or V atom of the ground state. That is too close to rank with confidence.", "Parallel spins gain 92 meV per Pu or V atom by a distortion that changes the crystal's symmetry, to which an opposed order led. Much of that gain may come from another filling of the f orbitals, and not from the atoms' moves.", "The electrons with a U may settle in several states, and this is the lowest that a search found in this cell. The orbitals with a U have less symmetry than the starting structure, and the atoms were free to follow."]}}